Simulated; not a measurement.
{"formula": "YIr2Si2", "space_group": "I4/mmm", "property": "optical response and colour of a metal", "method": {"name": "r²SCAN", "program": "dft", "known_error": "In our tests on 21 metals, its reflectance near 633 nm missed the measured one by 4 percentage points in the median, but by 19 to 28 in copper, TiN and AuAl₂, and in an earlier test by 38 in VN."}, "notes": ["The spectrum is that of independent particles, without local fields or spin–orbit coupling. The free electrons' damping isn't calculated, but taken as 0.1 eV. The transitions between bands are smeared by 0.1 eV, and their lifetimes, which would smooth peaks and dips, are left out.", "A reflectance is a flat surface's at normal incidence, and the colour is that of its mirror reflection in daylight. They and ε are means over polarisations. The film is free-standing and has that mean ε, and the sunlight is AM1.5G. The sphere is far smaller than the wavelength, and a value for a range is a mean over photon energy.", "The lowest plasmon is taken as the first energy at which ε₁ rises through zero with an ε₂ under 2, or under 5 if that zero is sharp. The strongest peak of energy loss can lie far higher. Over 8 eV ε₁ often grazes zero, so the plasmon can be many eV wide, and another zero could have counted. Its energy hasn't been tested against measurement."], "caution": "The crystal's structure or ground state is in some doubt; see the notes after the results.", "values": {"unscreened_plasma_energy_of_free_electrons_eV": 4.47, "least_unscreened_plasma_energy_over_polarisations_eV": 3.85, "polarisation_of_plasmon_and_onset": "along c", "lowest_plasmon_eV": 18.2, "interband_onset_eV": null, "reflectance_percent": {"450 nm": 44, "550 nm": 45, "633 nm": 51, "650 nm": 52}, "permittivity_at_633_nm": {"ε1": 3.4, "ε2": 15}, "interband_ε2": {"0.5 eV": 20, "0.75 eV": 23, "1 eV": 24, "1.25 eV": 26, "1.5 eV": 17, "2 eV": 15, "3 eV": 11, "5 eV": 9.5}, "colour_CIELAB": {"L*": 74, "a*": 4, "b*": 4, "C*": 6}, "sunlight_absorbed_by_an_opaque_piece_percent": 48, "daylight_through_a_10_nm_film_percent": 32, "width_of_hyperbolic_range_eV": 0.0, "absorption_of_a_small_sphere_in_water_um2_per_um3": {"400 to 700 nm": 18, "700 to 1350 nm": 5.3}, "mean_interband_ε2_from_800_to_2500_nm": 23}, "structure": {"cell": {"a": 4.061, "c": 9.935}, "sites": [["Y", "2a", 0, 0, 0], ["Ir", "4d", 0, 0.5, 0.25], ["Si", "4e", 0, 0, 0.3778]], "relaxed_in": "r²SCAN", "starting_structure": "a calculated one from the Materials Project"}, "ground_state": {"method": "r²SCAN", "program": "dft", "energy_above_hull_meV_per_atom": 0, "magnetic_order": "none"}, "notes_on_the_results": {"notes": ["The free electrons' plasma energy is 4.47 eV (3.9 across c and 5.5 along c). The plasmon is given for light polarised along c, where the crystal conducts best. That polarisation's ε₁ first rises through zero at 2.68 eV, but with an ε₂ of 6.6 that is too damped to count as a plasmon. The lowest zero that is sharp, or has little loss, is the plasmon at 18.20 eV.", "Up to 8 eV, the mean ε₂ of the transitions between bands has a local peak of 27 at 1.2 eV. For light polarised along c, the ε₂ of the transitions between bands is already over 1 at 0.3 eV, the lowest energy that is looked at, so no onset is given. A clear window, in which it stays under 1 just above the plasmon, is looked for only where the plasmon lies under 5 eV.", "At 633 nm, by axis, ε is 8.3 + 18i across c and −6.2 + 8.5i along c. Depending on the polarisation, it reflects 47% across c and 59% along c, a contrast of 12 points.", "The absorption of a small sphere of it in water has no strong, clear peak between 0.5 and 5 eV, but rises to 38 μm² per μm³ by 5 eV. The sphere's plasmon needs ε₁ near −3.5 and a small ε₂.", "From 0.80 eV to 2.67 eV, ε₁ is negative for one polarisation and positive for another, and that is the widest of several such stretches. But to count as hyperbolic it has to be larger in size than ε₂ in both, and no such range is 0.05 eV wide. Within that stretch it comes nearest at 1.88 eV, where ε is 8.3 + 17i across c and −8.2 + 9.1i along c.", "The remaining notes are on the crystal's structure and ground state.", "Learned potentials relaxed some other structures of this formula and put them higher, and DFT didn't calculate them, so one may still be lower."]}, "run_times": {"this_property": ["r²SCAN single point with independent-particle optics (5 atoms, 864 k-points, 41 empty bands): 4.7 min on 4 vCPUs (Intel Xeon)."]}}